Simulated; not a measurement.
{"reaction": "[In(H₂O)₆]³⁺ + Br⁻ ⇌ [InBr(H₂O)₅]²⁺ + H₂O", "what": "Binding of Br⁻, to give In(III) with 1 × bromide, at a net charge of +2", "ligand": {"name": "bromide", "as_a_neutral_molecule": "HBr", "SMILES_without_its_movable_protons,_and_with_its_donors_numbered": "[Br-:1]"}, "about": "An equilibrium in water at 25 °C and infinite dilution, of the sort that decides what wet etches, cleans and polishes dissolve and keep in solution. A complex here has one central atom, and is given in its lowest form found, with whatever number of bound waters that has. Ions and ligands are crossed to fill series, so many of these species would really precipitate, polymerise or react further, or form too slowly to be seen, and none of that is considered.", "series": ["Binding of Br⁻, to give M(III) with 1 × bromide, at a net charge of +2", "Binding of L, with a charge of −1, to give In(III) with 1 × L, at a net charge of +2", "Binding of Br⁻, to give In(III) with n × bromide, at a net charge of +3 − n"], "method": {"solvent": "There are two models of the water, both inside a continuum. The fuller one gives each solute 12 explicit outer waters, beyond any that are bound to its centre. The other has no outer waters. The continuum has no hydrogen bonds, and hydrates small or highly charged ions too weakly, so without outer waters a reaction that neutralises charge is often too favourable by many powers of ten.", "structures": "The learned potential OrbMol-v2, with a cheap continuum and corrections from DFT, searched the number of bound waters, the donors, the protons' places, the shape and the conformation. The lowest forms were then relaxed in B3LYP-D4 by PySCF, in C-PCM water with SMD's radii, with def2-SVP on H to F, def2-TZVP on heavier atoms (less the main groups' f functions), and diffuse functions on N, chalcogens and halogens. They were ranked by their free energy in ωB97M-V, the main method, less 8 kJ/mol for each bound water, which is our estimate of its gain from outer waters. The lowest was given outer waters, as were any close second and any likely form with one or two more bound waters, which may last only among outer ones. The lowest of those was then taken, by that method and the potential's vibrations, or by DFT's own where those were in doubt. It's used in every method. The model with no outer waters uses the form from which that cluster was begun, which needn't be its own lowest. Except under its clusters, a species is described below as it is with no outer waters.", "outer_waters": "The learned potential searched about 250 arrangements of the outer waters on that form, and B3LYP-D4 relaxed the whole of the likeliest cluster in which the solute keeps its protons and ligands. Its vibrations are from one-sided differences of DFT's forces, less the potential's estimate of their anharmonic error. A solute X has the chemical potential of X(H₂O)₁₂, less that of (H₂O)₁₂ at a twelfth of the liquid's concentration. One minimum so stands for the liquid's many arrangements. Bound waters may come off as it relaxes, which leaves more than 12 outer ones, and those further ones are subtracted at water's own chemical potential. The solute's conformation isn't searched again among the waters, so it may keep an inner hydrogen bond that they would really open. A free ligand, or an ion with only water's ligands, usually has the mean of two or three independent searches. Any CCSD(T) value with outer waters is ωB97M-V's, plus what CCSD(T) changes in the reaction without them, in which each proton is for this counted as H₃O⁺ less H₂O. There is none if a species has another form among the waters.", "free_energies": "All methods share the terms for nuclear motion: a rigid rotor with B3LYP-D4's unscaled harmonic vibrations, from differences of its forces, with Grimme's free-rotor entropy for modes under about 100 cm⁻¹. Small imaginary wavenumbers, which waters' nearly free turns often give, count as real. The terms include the spin's multiplicity and the symmetry number, which for a complex and its clusters is that of its donors on the nearest ideal polyhedron, halved if it's chiral and its ligand isn't. A linear complex has the whole molecule's, if that is larger. Other forms, conformers and orbital degeneracy aren't counted. Solutes are at 1 mol/L, and water is the pure liquid.", "energies": "Final energies are single points by PySCF, in the def2-TZVPD basis with density fitting, in SMD's continuum of water at 25 °C, with SMD18's radii for Br and I and at least 2 Å for each metal. Elements past Kr have def2's scalar-relativistic core potentials, and there is no other relativity, no spin–orbit coupling and no counterpoise correction. The second continuum is C-PCM, with 1.2 times the van der Waals radii (1.32 Å for H, and at least 2.4 Å for metals) and no surface tensions. The values in a vacuum are on the same structures. There most ions with two or more negative charges don't bind their last electrons, which only the basis holds in. CCSD(T) is a composite estimate of its basis limit in a vacuum, with ωB97M-V's solvation energy added: Hartree–Fock in quadruple zeta, MP2's correlation extrapolated from triple and quadruple zeta (both by PySCF), and Psi4's DLPNO-CCSD(T) less its local MP2 in triple zeta, with its normal cut-offs, but for a tight one on pairs and looser ones on triples. The bases are jun-cc-pV(n+d)Z for H, B to F and Al to Cl, cc-pwCVnZ for the d block, and aug-cc-pwCVnZ less its highest diffuse shell for the heavier p block, with core potentials from Cu on. The d block's outer cores and the heavier p block's d shells are correlated, and other cores are frozen. On 14 small reactions of ours, the local approximation was 0.014 eV (0.6% of their mean size) from canonical CCSD(T) on average, and at most 0.04 eV (3%), and bound every complex a little too weakly.", "water": "With outer waters, a water molecule's chemical potential is the step from (H₂O)₁₂ to (H₂O)₁₃, by the means of about 16 searches of each. Without them, it's that of one molecule in the continuum, at 55.34 mol/L.", "properties": "Charges, spins and Wiberg's bond orders are of ωB97M-V's orbitals in SMD, in intrinsic atomic orbitals that are built on the free atoms' Hartree–Fock orbitals. The frontier levels are that calculation's too, where the lowest empty one is often a diffuse state, and the dipole is about the centre of mass.", "tests": "Of 464 species that were searched again with twice the starts, 13 came out over 14 kJ/mol lower with outer waters, which is 2.5 powers of ten in a constant, and 13 as much higher. The largest fall was 25 kJ/mol. Of 925 searches of outer waters on ions that had several, 1 ended over 25 kJ/mol above their middle one, or the lower of two. Such a stray is left out, but wouldn't be noticed in a complex with a ligand, which nearly always has only one. In 189 reactions with no outer waters, ωB97M-V/def2-QZVPPD was 2.9 kJ/mol from the main method on average (4.2% of their free energies' mean size). In 189 reactions with no outer waters, ωB97M-V by Psi4 was 0.9 kJ/mol from the main method on average (1.3% of their free energies' mean size).", "runs": "The runs below include those on rival forms, whose warnings needn't apply to the forms that are used."}, "results": [{"model": "with 12 outer waters", "equation": "[In(H₂O)₆]³⁺ + Br⁻ ⇌ [InBr(H₂O)₅]²⁺ + H₂O", "known_error": "Against 553 binding constants that were measured, or follow from measured constants, ωB97M-V's values with 12 outer waters were 2.5 powers of ten off on average (50% of their mean size), with a mean error of +1.8. The other methods' average misses were: PBE0-D3(BJ) 3.3, r²SCAN-D4 2.9, CCSD(T) 2.5 (on 131). Between like-charged cases that differ only in the ion or the ligand, the 2741 changes were off by 67% of their measured mean size, and 92% of the 1754 of a power of ten or more had the right sign. Within one oxidation state, the 2708 changes were off by 67% of their measured mean size, and 92% of the 1736 of a power of ten or more had the right sign. The check of ωB97M-V, whose marks were 2 powers of ten, 50% and 85%, was missed. For the 270 with a ligand that we class, like this one, as binding by one donor, the mean error was +0.3, with a standard deviation of 1.9. For the 51 with this case's charges, the mean error was +0.3, with a standard deviation of 2.1. For the 17 with this ion, the mean error was +0.4, with a standard deviation of 2.4. For the 9 with this ligand, the mean error was −0.7, with a standard deviation of 1.3.", "scatter": "Independent searches of one solute's outer waters scatter by about 6 kJ/mol, which here is a standard deviation of about 1.4 in the value.", "log₁₀ K of binding": {"ωB97M-V": 2.4, "PBE0-D3(BJ)": 2.5, "r²SCAN-D4": 2.2, "CCSD(T)": 4.3}, "agreement": "The 4 methods agree in sign, and span 2.1, or 87% of ωB97M-V's value. They share the structures and the model of the water, whose errors aren't in that spread."}, {"model": "with no outer waters", "equation": "[In(H₂O)₆]³⁺ + Br⁻ ⇌ [InBr(H₂O)₅]²⁺ + H₂O", "known_error": "Against 553 binding constants that were measured, or follow from measured constants, ωB97M-V's values with no outer waters were 9.3 powers of ten off on average (185% of their mean size), with a mean error of +9.3. The other methods' average misses were: PBE0-D3(BJ) 10.0, r²SCAN-D4 10.1, LC-ωPBE-D3(BJ) 10.4, CCSD(T) 9.1 (on 188). Between like-charged cases that differ only in the ion or the ligand, the 2741 changes were off by 121% of their measured mean size, and 93% of the 1754 of a power of ten or more had the right sign. Within one oxidation state, the 2708 changes were off by 120% of their measured mean size, and 93% of the 1736 of a power of ten or more had the right sign. The check of ωB97M-V, whose marks were 2 powers of ten, 50% and 85%, was missed. For the 270 with a ligand that we class, like this one, as binding by one donor, the mean error was +6.9, with a standard deviation of 5.1. For the 51 with this case's charges, the mean error was +10.5, with a standard deviation of 5.4. For the 17 with this ion, the mean error was +11.2, with a standard deviation of 5.1. For the 9 with this ligand, the mean error was +8.0, with a standard deviation of 1.6.", "log₁₀ K of binding": {"ωB97M-V": 11.4, "PBE0-D3(BJ)": 12.4, "r²SCAN-D4": 12.1, "LC-ωPBE-D3(BJ)": 11.8, "CCSD(T)": 13.2}, "agreement": "The 5 methods agree in sign, and span 1.8, or 16% of ωB97M-V's value. They share the structures and the model of the water, whose errors aren't in that spread.", "in_another_continuum": {"ωB97M-V in C-PCM": 13.2}}], "free_energy's_parts_kJ_per_mol": {"ωB97M-V energy in a vacuum": -1210.9, "ωB97M-V SMD solvation": 1151.4, "B3LYP-D4 nuclear motion, with spin and symmetry": -5.6, "total with no outer waters": -65.1, "ωB97M-V change to the model with outer waters": 51.3, "total with 12 outer waters": -13.8}, "species": [{"species": "[In(H₂O)₆]³⁺", "spin": "singlet", "coordination_number": 6, "shape": "octahedral", "bonds_to_the_centre": [{"donor": "H₂O", "B3LYP-D4_lengths_Å": [2.191, 2.192, 2.193, 2.193, 2.197, 2.199], "ωB97M-V_bond_orders": [0.33, 0.33, 0.33, 0.33, 0.33, 0.33]}], "ωB97M-V_charges_e": {"In": 1.79, "H₂O, on average": 0.2}, "most_positive_proton": {"on": "O", "ωB97M-V_charge_e": 0.451, "B3LYP-D4_bond_length_Å": 0.974}, "ωB97M-V_levels_eV": {"highest filled": -13.05, "lowest empty": -0.287}, "ωB97M-V_dipole_D": 6.04, "ωB97M-V_SMD_solvation_energy_kJ_per_mol": -1974.4, "CCSD_T1_diagnostic": 0.0109, "B3LYP-D4_zero_point_energy_kJ_per_mol": 389.9, "symmetry_number": 24, "searched": {"relaxations by the learned potential": 264, "constitutions ranked by DFT": 9, "forms that DFT began to relax": 6}, "other_forms": [{"form": "[In(H₂O)₇]³⁺", "spin": "singlet", "shape": "capped trigonal prismatic", "donors": {"H₂O": 7}, "free_energy_above_it_with_no_outer_waters_kJ_per_mol": {"ωB97M-V": 15.3, "PBE0-D3(BJ)": 21.7, "r²SCAN-D4": 11.4, "LC-ωPBE-D3(BJ)": 23.9}}, {"form": "[In(H₂O)₈]³⁺", "spin": "singlet", "shape": "square antiprismatic", "donors": {"H₂O": 8}, "free_energy_above_it_with_no_outer_waters_kJ_per_mol": {"ωB97M-V": 23.5, "PBE0-D3(BJ)": 35.5, "r²SCAN-D4": 18.6, "LC-ωPBE-D3(BJ)": 40.1}}], "forms_compared_with_outer_waters": {"about": "Each is from its own search, and as DFT left it. Their free energies are by ωB97M-V and the learned potential's vibrations, and are unsure by about 10 kJ/mol. ", "forms": [{"form": "[In(H₂O)₆]³⁺", "spin": "singlet", "shape": "octahedral", "donors": {"H₂O": 6}, "free_energy_kJ_per_mol": 0}, {"form": "[In(H₂O)₈]³⁺", "spin": "singlet", "shape": "dodecahedral", "donors": {"H₂O": 8}}]}, "its_clusters_with_outer_waters": [{"hydrogen_bonds_given_to_the_outer_waters": 12, "hydrogen_bonds_taken_from_them": 3, "ωB97M-V_charge_on_them_e": 0.91, "B3LYP-D4_bonds_to_the_centre_Å": {"H₂O": [2.196, 2.199, 2.2, 2.203, 2.204, 2.215]}, "ωB97M-V_chemical_potential_less_that_with_no_outer_waters_kJ_per_mol": -68.6}, {"hydrogen_bonds_given_to_the_outer_waters": 12, "hydrogen_bonds_taken_from_them": 2, "ωB97M-V_charge_on_them_e": 0.98, "B3LYP-D4_bonds_to_the_centre_Å": {"H₂O": [2.168, 2.185, 2.198, 2.198, 2.219, 2.233]}, "ωB97M-V_chemical_potential_less_that_with_no_outer_waters_kJ_per_mol": -74.7}]}, {"species": "Br⁻", "spin": "singlet", "ωB97M-V_most_negative_donor's_charge_e": -1.0, "ωB97M-V_levels_eV": {"highest filled": -8.432, "lowest empty": 1.622}, "ωB97M-V_dipole_D": 0.0, "ωB97M-V_SMD_solvation_energy_kJ_per_mol": -253.0, "CCSD_T1_diagnostic": 0.0053, "B3LYP-D4_zero_point_energy_kJ_per_mol": 0.0, "symmetry_number": 1, "its_clusters_with_outer_waters": [{"hydrogen_bonds_given_to_the_outer_waters": 0, "hydrogen_bonds_taken_from_them": 4, "ωB97M-V_charge_on_them_e": -0.25, "ωB97M-V_chemical_potential_less_that_with_no_outer_waters_kJ_per_mol": -22.8}, {"hydrogen_bonds_given_to_the_outer_waters": 0, "hydrogen_bonds_taken_from_them": 5, "ωB97M-V_charge_on_them_e": -0.27, "ωB97M-V_chemical_potential_less_that_with_no_outer_waters_kJ_per_mol": -19.4}, {"hydrogen_bonds_given_to_the_outer_waters": 0, "hydrogen_bonds_taken_from_them": 4, "ωB97M-V_charge_on_them_e": -0.24, "ωB97M-V_chemical_potential_less_that_with_no_outer_waters_kJ_per_mol": -23.0}]}, {"species": "[InBr(H₂O)₅]²⁺", "spin": "singlet", "coordination_number": 6, "shape": "octahedral", "opposite_each_other": ["Br and H₂O", "H₂O and H₂O", "H₂O and H₂O"], "bonds_to_the_centre": [{"donor": "Br", "B3LYP-D4_lengths_Å": [2.543], "ωB97M-V_bond_orders": [0.82]}, {"donor": "H₂O", "B3LYP-D4_lengths_Å": [2.236, 2.237, 2.237, 2.237, 2.24], "ωB97M-V_bond_orders": [0.29, 0.29, 0.29, 0.29, 0.3]}], "ωB97M-V_charges_e": {"In": 1.52, "Br": -0.44, "H₂O, on average": 0.19}, "most_positive_proton": {"on": "O", "ωB97M-V_charge_e": 0.446, "B3LYP-D4_bond_length_Å": 0.974}, "ωB97M-V_levels_eV": {"highest filled": -10.409, "lowest empty": -0.224}, "ωB97M-V_dipole_D": 21.93, "ωB97M-V_SMD_solvation_energy_kJ_per_mol": -1045.2, "CCSD_T1_diagnostic": 0.0108, "B3LYP-D4_zero_point_energy_kJ_per_mol": 327.6, "symmetry_number": 4, "searched": {"relaxations by the learned potential": 132, "constitutions ranked by DFT": 5, "forms that DFT began to relax": 6}, "other_forms": [{"form": "[InBr(H₂O)₆]²⁺", "spin": "singlet", "shape": "pentagonal bipyramidal", "donors": {"Br": 1, "H₂O": 6}, "free_energy_above_it_with_no_outer_waters_kJ_per_mol": {"ωB97M-V": 16.6, "PBE0-D3(BJ)": 22.4, "r²SCAN-D4": 14.6, "LC-ωPBE-D3(BJ)": 24.4}}], "B3LYP-D4_harmonic_wavenumbers_cm⁻¹": "44i 64 80 86 92 99 111 113 119 125 131 137 165 184 209 303 309 349 350 374 481 484 492 497 516 652 660 682 694 704 1576 1582 1586 1592 1600 3713 3714 3715 3719 3721 3788 3788 3790 3790 3795", "B3LYP-D4_atoms_Å": "In 0.000 0.000 0.000; Br 0.478 2.464 -0.405; O -2.223 0.176 0.176; O -0.353 -2.181 0.341; O 0.238 0.115 2.224; O 2.128 -0.641 -0.247; O -0.386 -0.519 -2.142; H 0.100 -0.736 2.678; H -2.721 -0.386 -0.444; H -1.157 -2.388 0.848; H 0.359 -0.351 -2.746; H 2.723 -0.379 0.478; H -2.578 -0.018 1.061; H 0.376 -2.645 0.790; H 2.262 -1.598 -0.369; H -0.347 0.753 2.672; H -0.633 -1.451 -2.280", "forms_compared_with_outer_waters": {"about": "Each is from its own search, and as DFT left it. Their free energies are by ωB97M-V and the learned potential's vibrations, and are unsure by about 10 kJ/mol. ", "forms": [{"form": "[InBr(H₂O)₅]²⁺", "spin": "singlet", "shape": "octahedral", "donors": {"Br": 1, "H₂O": 5}, "free_energy_kJ_per_mol": 0}, {"form": "[InBr(H₂O)₆]²⁺", "spin": "singlet", "shape": "pentagonal bipyramidal", "donors": {"Br": 1, "H₂O": 6}, "free_energy_kJ_per_mol": 19}]}, "its_clusters_with_outer_waters": [{"hydrogen_bonds_given_to_the_outer_waters": 10, "hydrogen_bonds_taken_from_them": 3, "ωB97M-V_charge_on_them_e": 0.76, "B3LYP-D4_bonds_to_the_centre_Å": {"Br": [2.603], "H₂O": [2.186, 2.189, 2.211, 2.261, 2.279]}, "ωB97M-V_chemical_potential_less_that_with_no_outer_waters_kJ_per_mol": -51.1}], "the_first_cluster's_B3LYP-D4_atoms_Å": "In 0.000 0.000 0.000; Br 1.559 2.029 -0.480; O -1.870 1.065 -0.380; O -1.274 -1.817 0.433; O -0.017 0.396 2.152; O 1.754 -1.342 0.564; O 0.104 -0.719 -2.088; H -0.322 -0.368 2.714; H -2.483 0.641 -1.052; H -2.044 -1.596 1.036; H 0.974 -1.189 -2.233; H 2.376 -0.828 1.147; H -2.412 1.235 0.446; H -0.743 -2.483 0.939; H 1.423 -2.091 1.125; H -0.463 1.198 2.524; H -0.611 -1.382 -2.274; O -2.017 -2.392 -2.140; H -1.874 -2.470 -1.170; H -2.095 -3.291 -2.493; O -5.492 3.036 1.699; H -6.302 2.611 2.025; H -5.703 3.294 0.787; O 2.514 -1.861 -2.081; H 2.565 -2.799 -2.322; H 2.458 -1.846 -1.101; O -0.362 0.568 5.496; H -0.439 0.669 6.457; H 0.610 0.538 5.300; O -3.180 -1.209 2.189; H -4.046 -1.642 2.161; H -3.345 -0.233 2.101; O 2.289 0.465 4.836; H 2.749 -0.261 5.284; H 2.566 0.396 3.895; O -1.294 2.283 3.593; H -0.951 3.184 3.688; H -1.021 1.789 4.406; O 3.216 0.291 2.154; H 4.181 0.183 2.154; H 3.059 1.136 1.694; O -3.436 -0.049 -2.218; H -4.353 -0.153 -1.922; H -3.077 -0.964 -2.283; O 0.430 -3.145 2.069; H 0.562 -4.080 2.284; H 0.053 -2.709 2.868; O -0.944 -1.531 3.799; H -1.860 -1.474 3.447; H -0.883 -0.917 4.565; O -3.260 1.455 1.858; H -4.070 2.019 1.810; H -2.666 1.850 2.535"}], "run_times": ["a search by a learned potential (OrbMol-v2, with a cheap continuum), with single points by B3LYP-D4 in C-PCM water in PySCF, 2 runs (3 to 25 atoms): 18 to 179 s each on 8 vCPUs (AMD EPYC).", "relaxation of the likeliest forms by B3LYP-D4 in C-PCM water, in PySCF, 3 runs (19 to 25 atoms): 99 to 762 s each on 8 vCPUs (AMD EPYC, Intel Xeon).", "a search by a learned potential (OrbMol-v2, with a cheap continuum), with single points and forces by B3LYP-D4 in C-PCM water in PySCF, 2 runs (20 to 25 atoms): 167 to 411 s each on 8 vCPUs (AMD EPYC, Intel Xeon).", "relaxation of the likeliest forms by B3LYP-D4 in C-PCM water, in PySCF (3 atoms): 17 s on 4 vCPUs (AMD EPYC).", "vibrations by B3LYP-D4 in C-PCM water, in PySCF (3 atoms): 5 s on 4 vCPUs (AMD EPYC).", "def2-TZVPD single points in PySCF, in four functionals in SMD water, and in ωB97M-V also in C-PCM and a vacuum, 10 runs (1 to 25 atoms): 11 to 594 s each on 4 vCPUs (AMD EPYC, Intel Xeon).", "vibrations by B3LYP-D4 in C-PCM water, in PySCF, 5 runs (17 to 25 atoms): 238 to 566 s each on 16 vCPUs (AMD EPYC, Intel Xeon).", "a search of outer waters by a learned potential (OrbMol-v2, with a cheap continuum), 9 runs (37 to 61 atoms): 426 to 1,073 s each on 32 vCPUs (AMD EPYC, Intel Xeon).", "relaxation with outer waters by B3LYP-D4 in C-PCM water, in PySCF, 9 runs (37 to 61 atoms): 309 to 1,839 s each on 16 vCPUs (AMD EPYC, Intel Xeon).", "def2-TZVPD single points in PySCF, in three functionals in SMD water, 3 runs (53 to 55 atoms): 1,072 to 1,727 s each on 16 vCPUs (AMD EPYC).", "def2-TZVPD single points in PySCF, in three functionals in SMD water, 3 runs (56 to 61 atoms): 784 to 1,000 s each on 32 vCPUs (AMD EPYC, Intel Xeon).", "vibrations with outer waters by B3LYP-D4 in C-PCM water, in PySCF, 9 runs (37 to 55 atoms): 790 to 2,408 s each on 32 vCPUs (AMD EPYC, Intel Xeon).", "single point by B3LYP-D4 in C-PCM water, in PySCF (1 atoms): 13 s on 4 vCPUs (AMD EPYC).", "def2-TZVPD single points in PySCF, in three functionals in SMD water, 3 runs (37 atoms): 606 to 923 s each on 8 vCPUs (AMD EPYC)."]}